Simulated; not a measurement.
{"formula": "NaFeF3", "space_group": "Cmcm", "property": "orbital make-up of the electronic states", "method": {"name": "r²SCAN+U (U = 2.5 eV on Fe), with Löwdin's projections of the states", "program": "our DFT code", "known_error": "In our tests on eleven compounds of Cr to Ni, VASP's U, which acts on other orbitals than our DFT code's, gave the d states 1 to 9 points more of the valence edge, in one made the lowest empty state another band's, and moved the d states' centre up by up to 0.4 eV and the anion's p down by up to 0.6 in the five where those were compared, while another choice of orbitals often changes a share by 10 to 60% of itself."}, "notes": ["Our DFT code projects the states on free atoms' orbitals, made orthogonal by Löwdin's method, and our own script averages over energy, so counts and shares are approximate.", "A shell's centre is the mean energy of the middle 80% of its filled states, over all its element's atoms, and its marks are the means around their 10% and 90% points. Its count includes its share of the bonds, so a formally empty shell has one too.", "What a shell has below the lowest energy that is counted, as in the 2s bands of N, O and F, is left out, so its count can be short.", "Energies are from the valence-band top, and states are counted down to −12 eV. A shell may have gaps between its marks, so its centre is a mean and needn't be a level. Weight in a distant band can pull a mark far out, and the centre too.", "The U lowers the filled states of the shell that it acts on and raises the empty ones, so these figures depend on its size.", "The shares of the highest filled and the lowest empty state are means over any states that are degenerate with them. Those within 0.3 eV can differ, since a flatter band nearby can outweigh that state.", "The rest of the states lies in shells that aren't named, such as most elements' outer s, or in no orbital, as between the atoms. At the lowest empty state it is so large that the named shells are a poor description. Most metals' empty p shells aren't projected on, so their neighbours' counts and shares take in part of that weight.", "The remaining notes are on the crystal's structure and ground state.", "The measured crystal that matches it was made under high pressure, and may be only metastable at normal pressure.", "In our tests on five chlorides and bromides, the gap in r²SCAN with a U was up to 1.5 eV too narrow. We have tested no fluoride, whose gap may be several eV too narrow.", "r²SCAN+U can choose the wrong magnetic order, or give one to a crystal that really has none."], "caution": "The crystal's structure or ground state is in some doubt; see the notes after the results.", "structure": {"cell": {"a": 3.123, "b": 10.176, "c": 7.372}, "sites": [["Na", "4c", 0, 0.25, 0.25], ["Fe", "4a", 0, 0, 0], ["F", "4c", 0, 0.9159, 0.25], ["F", "8f", 0, 0.3684, 0.5588]], "relaxed_in": "r²SCAN+U (U = 2.5 eV on Fe)", "starting_structure": "a measured one from the Crystallography Open Database"}, "values": {"filled_shells": {"Fe 3d": {"electrons_per_atom": 6.1, "centre_eV": -3.42, "lower_mark_eV": -6.6, "upper_mark_eV": -0.4}, "F 2p": {"electrons_per_atom": 5.8, "centre_eV": -5.16, "lower_mark_eV": -6.7, "upper_mark_eV": -3.5}}, "shares_within_0.3_eV_of_the_valence_band_top_percent": {"Fe 3d": 93, "F 2p": 6, "the rest": 1}, "shares_within_0.3_eV_of_the_conduction_band_bottom_percent": {"Fe 3d": 90, "F 2p": 4, "the rest": 5}, "shares_of_the_highest_filled_state_percent": {"Fe 3d": 96, "F 2p": 4}, "shares_of_the_lowest_empty_state_percent": {"Fe 3d": 3, "F 2p": 2, "the rest": 95}}, "ground_state": {"method": "r²SCAN+U", "program": "our DFT code", "energy_above_hull_meV_per_atom": 5, "magnetic_order": "antiferromagnetic"}, "notes_on_the_results": {"notes": ["The remaining notes are on the crystal's structure and ground state.", "The electrons with a U may settle in several states, and this is the lowest that a search found in this cell."]}, "run_times": {"this_property": ["Our DFT code, r²SCAN+U single point with density of states (10 atoms, 324 k-points, 2,888-point k-mesh for the density of states, spin-polarised): 49 s on 16 vCPUs (AMD EPYC)."]}}